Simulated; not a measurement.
{"formula": "LiRuO2", "space_group": "Pnnm", "property": "plasma frequency and Fermi velocity", "method": {"name": "r²SCAN", "program": "The DFT code and BoltzTraP2 26.3.1", "known_error": "In our tests on 28 metals, its plasma frequencies missed the measured ones by 13% in the median and were mostly too high, most of all in the magnets Fe and FeSn, at 1.7 and 2.6 times the measured."}, "notes": ["BoltzTraP2 interpolated the bands from 1176 irreducible k-points. The sums over the Fermi surface are at 300 K, without spin–orbit coupling. The plasma frequency is Drude's, unscreened. All electrons are taken to have one mean free path λ, which isn't calculated. Correlations that make electrons heavier are left out.", "These are the figures of the magnetic order that is given, and can change much with that order.", "The remaining notes are on the crystal's structure and ground state.", "Without a U, r²SCAN can turn an insulating oxide or halide with moments into a metal.", "r²SCAN can give a metal moments that are too large, or that the real one lacks, and can choose the wrong order."], "caution": "The crystal's structure or ground state is in some doubt; see the notes after the results.", "values": {"plasma_frequency_eV": 3.72, "rms_fermi_velocity_1e5_m_per_s": 3.48, "resistivity_times_mean_free_path_1e-16_ohm_m2": 13.8, "lowest_plasma_frequency_eV": 2.29, "highest_plasma_frequency_eV": 5.49, "resistivity_times_mean_free_path_along_best_axis_1e-16_ohm_m2": 7.53, "resistivity_times_mean_free_path_along_worst_axis_1e-16_ohm_m2": 25.1, "spin_polarisation_of_current_percent": 3}, "structure": {"cell": {"a": 4.978, "b": 5.083, "c": 2.743}, "sites": [["Li", "2a", 0, 0, 0], ["Ru", "2c", 0, 0.5, 0], ["O", "4g", 0.3297, 0.2516, 0]], "relaxed_in": "r²SCAN", "starting_structure": "a calculated one from the Materials Project"}, "ground_state": {"method": "r²SCAN", "program": "dft", "energy_above_hull_meV_per_atom": 93, "magnetic_order": "ferromagnetic", "kind_of_order_is_decided_in_this_method": false}, "notes_on_the_results": {"notes": ["The plasma frequency is 5.49 eV along c, 2.48 along b and 2.29 along a, with a root mean square of 3.72.", "The resistivity times λ is 7.53 × 10⁻¹⁶ Ω m² along c, 22.3 along b and 25.1 along a, with a harmonic mean of 13.8.", "The mean plasma frequency is 2.66 eV for the majority spin and 2.60 eV for the minority spin, which add in squares. In these sums the two spins have 0.18 and 0.20 states per eV and atom, with root-mean-square velocities of 3.60 and 3.36 × 10⁵ m/s. With one relaxation time, the current's spin polarisation is 3%, in favour of the majority spin.", "The remaining notes are on the crystal's structure and ground state.", "The magnetic order is undecided, since the lowest states are too close to rank with confidence."]}, "run_times": {"this_property": ["r²SCAN single point with band energies, 5 runs (8 atoms, 1,274 k-points, spin-polarised): from 16 s (bands at 450 k-points) to 25 s (bands at 1,176 k-points) on 16 vCPUs, summing to 1.7 min.", "BoltzTraP2, band interpolation and Boltzmann transport, 3 runs (8 atoms, 8 bands): from 5 s (192 irreducible k-points) to 8 s (1,176 irreducible k-points) on 4 vCPUs (AMD EPYC), summing to 18 s.", "Together these used 28 vCPU-minutes."]}}